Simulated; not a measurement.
{"formula": "La4PdSe2S", "space_group": "P2/m", "property": "Bader charges", "method": {"name": "r²SCAN+rVV10, with Bader's analysis of the density", "program": "our DFT code", "known_error": "In our tests on over 100 crystals, our DFT code's and VASP's mean charges of an element differed by 0.01 e in the median, and by about 0.3 e at most, in perchlorates, where our DFT code's match a calculation with all the electrons."}, "notes": ["Sites are numbered by element in the order of the structure's list, and are given only where an element's atoms differ by 0.05 e or more.", "A Bader charge is not an oxidation state: in a salt it's usually smaller, and in an alloy it also counts how the atoms share the space.", "Our own script averages the atoms' charges, and gives any maximum of the density on a bond between two like atoms of a non-metal or metalloid to those atoms.", "Electrons between the atoms, as in an electride, count as an atom's unless the density has a maximum there."], "values": {"mean_charges_e": {"La": 1.55, "Pd": -1.73, "Se": -1.46, "S": -1.55}, "charges_of_unlike_sites_e": {"La1": 1.58, "La2": 1.52}, "mean_basin_volumes_Å3": {"La": 23.2, "Pd": 33.0, "Se": 32.6, "S": 28.7}}, "structure": {"cell": {"a": 7.433, "b": 4.192, "c": 7.486, "beta": 109.7}, "sites": [["La", "2m", 0.2611, 0, 0.7563], ["La", "2n", 0.2437, 0.5, 0.2369], ["Pd", "1a", 0, 0, 0], ["Se", "1f", 0, 0.5, 0.5], ["Se", "1g", 0.5, 0, 0.5], ["S", "1e", 0.5, 0.5, 0]], "relaxed_in": "r²SCAN+rVV10", "starting_structure": "a calculated one from the Alexandria database"}, "ground_state": {"method": "r²SCAN+rVV10", "program": "our DFT code", "energy_above_hull_meV_per_atom": 53, "magnetic_order": "none"}, "run_times": {"this_property": ["Our DFT code, r²SCAN+rVV10 single point with Bader charges (8 atoms, 384 k-points): 19 s on 16 vCPUs (AMD EPYC)."]}}